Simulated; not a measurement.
{"formula": "Cs2ReClF5", "space_group": "I4mm", "property": "magnetic ground state among collinear orders", "method": {"name": "r²SCAN", "program": "dft", "known_error": "On insulators without a U in our tests, it told rightly whether a magnet has a net moment or is an antiferromagnet in 124 of 135, missed measured ordered moments by 0.4 μB on average, and gave an order to 9 of 22 that really have none. Its competing phases and elements may have used any of our builds. Put on one zero, their energies agreed within 0.13 meV per atom in nine of ten, but about one magnetic run in fifty ended in another state."}, "notes": ["The moments are spins alone, and a site's is that within a sphere whose radius is about 0.4 of its atom's shortest bond. That holds only a third to three quarters of a 4d or 5d ion's spin.", "A label such as F1 counts that element's sites, in the structure's order.", "The values with spin–orbit coupling rest on a further run, with no atom moved and the spins started along c. All the others leave it out.", "With spin–orbit coupling a gap in r²SCAN is usually too narrow, so it needn't be nearer the real one than the gap without.", "The magnetic orders were compared without spin–orbit coupling, which is strong on Re, and can change which is lowest."], "caution": "Some of these results are doubtful; see the notes after them.", "values": {"magnetic_order": "antiferromagnetic", "kind_of_order_is_decided_in_this_method": true, "net_moment_μB_per_formula_unit": 0.0, "site_moments_μB": {"Re": [1.43, -1.43], "Cl": [0.05, -0.05], "F1": [0.07, -0.07], "F2": [0.08, -0.08]}, "with_spin_orbit": {"sizes_of_spin_moments_μB": {"Re": 1.4}}, "without_it_on_the_same_k_points": {"sizes_of_spin_moments_μB": {"Re": 1.43}}, "list_of_orders": [{"order": "the ground state's order (spins opposed in all of the Re–Re pairs at 6.50 Å and none at 6.87 Å)", "energy_meV_per_magnetic_atom": -0.8}, {"order": "spins opposed in half of the Re–Re pairs at 6.50 Å and all at 6.87 Å", "energy_meV_per_magnetic_atom": -0.4}, {"order": "spins opposed in half of the Re–Re pairs at 6.50 Å and half at 6.87 Å", "energy_meV_per_magnetic_atom": -0.4}, {"order": "parallel spins", "energy_meV_per_magnetic_atom": 0}]}, "structure": {"cell": {"a": 6.872, "c": 8.625}, "sites": [["Cs", "4b", 0, 0.5, 0], ["Re", "2a", 0, 0, 0.2428], ["Cl", "2a", 0, 0, 0.9689], ["F", "2a", 0, 0, 0.4688], ["F", "8c", 0.202, 0.202, 0.2479]], "relaxed_in": "r²SCAN", "starting_structure": "a calculated one from the Alexandria database"}, "ground_state": {"method": "r²SCAN", "program": "dft", "energy_above_hull_meV_per_atom": 25}, "notes_on_the_results": {"notes": ["By their coarse meshes of k-points, the list's energies can be several meV off.", "The lowest orders that were compared lie within 1 meV per magnetic atom of each other, so in this method the crystal would order only below about 10 K, if at all, unless other pairs of spins couple more strongly.", "Spins are opposed in all of the Re–Re pairs at 6.50 Å and in none at 6.87 Å. The spins form alternating (001) layers, 4.3 Å apart. With its spins parallel, the net moment is 3.00 μB per formula unit, which counts the spin outside the spheres too.", "This is the lowest state found from five collinear starts. The list's distances and energies, per Re, are from rougher runs with fewer k-points, on the structure relaxed from parallel spins. With the full k-points, and relaxed only where that promised a gain, this state lies 0.8 meV per Re below parallel spins. Relaxing this order promised next to no gain, so its structure is the one to which the parallel start relaxed. The list leaves out the state without moments, which lies at +1866.", "Without a U, the gap in r²SCAN of a compound with moments on an open d shell can be several times too narrow."]}}